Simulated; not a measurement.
{"title": "The resistivity that dilute Y adds to Ru", "method": "Plane-wave PAW DFT in our DFT code, at 570 eV with a Fermi–Dirac smearing of 0.1 eV. In a small cell of 72 sites, r²SCAN relaxed each defect from one or more shaken starts with no symmetry, and the lowest end was searched for lower electronic and magnetic states in each functional but LAK, which is run without spin, and only where r²SCAN finds no moment. A moment that gains under 0.01 eV is dropped. That form, and up to two within 0.2 eV of it, were then relaxed with their symmetry held in a large cell of 216 sites at the crystal's own lattice, which chose between them. The resistivity is that of a lone defect in the infinite metal, to all orders in the large cell's self-consistent potential (on 4×4×4 k-points), and is averaged over its equivalent sites and orientations. One at.% is one defect for each 100 of the crystal's atoms. PBEsol, RPBE and LAK take the same structure, scaled to their own volume of the crystal. It's the cold, dilute limit, with no phonons, clusters or Kondo effect, and with no spin–orbit coupling unless that is named.", "our tests": "In our r²SCAN tests on about ten symmetric defects in six good metals, a denser mesh or a smearing of 0.04 eV changed the resistivity by at most 2%, and a cell of half the size by at most 4% (or 5% for one very weak scatterer). On 28 impurities' places, about twice as many fresh starts of the same kinds found nothing lower by more than about 0.01 eV, but other kinds of start often did. The functionals' spread is no bound on the error. Where H, B, C, N, O, F, P, S, Cl or Ar stands for a host atom, it was also searched from farther off that site. That found a lower form or pair at about one site in five, as their records say. Other guests had that search only in a few roomy hosts. About 600 of the searched sites also had a wider search in VASP, which led to a still lower form or pair at about 4% of them, so some of the rest probably have one too.", "lab check": "This method passed its lab check on elemental metals. The main method differed from the measured residual resistivities of 67 solutes and vacancies, in 12 elemental metals, by 30% on average, where our limit for passing is 35%. The 6 vacancies were off by a factor of 1.6 on average (5 too high), and the 12 solutes in cobalt by a factor of 1.6 on average (11 too low). The worst was a magnetic solute, too low by a factor of 4.9 in r²SCAN, but within a quarter in three other functionals. The main method differed from 6 less certain values, among them Ru's only two, by a factor of 2.3 on average. We found no measurement for Rh, Ir or a compound.", "host": {"formula": "Ru", "structure": "hcp", "space group": "P6_3/mmc (194)", "a, b and c in r²SCAN, Å": [2.705, 2.705, 4.264]}, "defects": [{"defect": "Y on the Ru site", "the added resistivity in the dilute limit, in µΩ·cm per at.%, as a mean over directions": {"r²SCAN": 6.78, "PBEsol": 6.86, "RPBE": 6.78, "LAK": 6.76}, "the methods' range, as % of their mean": 1, "that resistivity along each axis, in r²SCAN": {"a": 7.34, "c": 5.64}, "that resistivity from the small cell, in r²SCAN": {"relaxed": 6.71, "with the host's atoms left on their sites": 5.42}, "the relaxed defect, in r²SCAN": {"nearest atoms' distances from it, Å (and those of their sites in the perfect crystal)": ["6 Ru at 2.75 (2.64)", "6 Ru at 2.80 (2.70)"], "largest move of a host atom, Å": 0.11, "swelling of the crystal at a fixed number of sites, Å³, from the stress": 10.4, "Bader charge, e": 1.47}, "search": {"starts": 1}}], "series": ["The resistivity of Y in place of an atom in conductors for wiring", "The resistivity of foreign atoms on the Ru site of Ru"], "structures, in r²SCAN": {"crystal": {"primitive vectors, Å": [[2.7045, 0.0, 0.0], [-1.3523, 2.3422, 0.0], [0.0, 0.0, 4.2635]], "atoms, Å": ["Ru 0 1.5615 1.0659", "Ru 1.3523 0.7807 3.1976"], "supercell, in primitive vectors": [[3, -3, 0], [-3, -6, 0], [0, 0, -4]]}, "Y on the Ru site": {"place in the crystal, Å": [0.0, 1.561, 1.066], "nearest atoms, from there": ["Y 0 0 0", "Ru 0 1.62 -2.223", "Ru 0 1.62 2.223", "Ru 1.403 -0.81 -2.223", "Ru 1.403 -0.81 2.223", "Ru -1.403 -0.81 -2.223", "Ru -1.403 -0.81 2.223", "Ru 2.795 0.003 0", "Ru 1.4 2.419 0", "Ru -1.4 2.419 0", "Ru 1.395 -2.422 0", "Ru -1.395 -2.422 0", "Ru -2.795 0.003 0", "Ru 2.689 1.553 -2.13", "Ru 2.689 1.553 2.13", "Ru 0 -3.105 -2.13", "Ru 0 -3.105 2.13", "Ru -2.689 1.553 -2.13", "Ru -2.689 1.553 2.13", "Ru 0 0 4.263", "Ru 0 0 -4.263"]}}, "run_times": ["r²SCAN relaxation of the perfect crystal in our DFT code (2 atoms): 9 s on 8 vCPUs (AMD EPYC).", "r²SCAN relaxations from several starts, without symmetry, in our DFT code (72 atoms): 2,395 s on 16 vCPUs (Intel Xeon).", "r²SCAN search for lower electronic states in our DFT code (72 atoms): 1,517 s on 16 vCPUs (Intel Xeon 6975P-C).", "PBEsol stresses of the perfect crystal, for its volume, in our DFT code (2 atoms): 14 s on 8 vCPUs (AMD EPYC).", "PBEsol search for lower electronic states in our DFT code (72 atoms): 140 s on 16 vCPUs (AMD EPYC).", "RPBE stresses of the perfect crystal, for its volume, in our DFT code (2 atoms): 15 s on 8 vCPUs (AMD EPYC).", "RPBE search for lower electronic states in our DFT code (72 atoms): 336 s on 16 vCPUs (Intel Xeon).", "r²SCAN relaxation in our DFT code (216 atoms): 660 s on 16 vCPUs (Intel Xeon 6975P-C).", "r²SCAN residual resistivity in our DFT code, in which at least one calculation stopped for want of memory: 1,191 s on 16 vCPUs (AMD EPYC 9755).", "r²SCAN residual resistivity in our DFT code (216 atoms): 37 s on one H100.", "PBEsol residual resistivity in our DFT code, in which at least one calculation stopped for want of memory: 559 s on 16 vCPUs (Intel Xeon 6975P-C).", "PBEsol residual resistivity in our DFT code (216 atoms): 33 s on one H100.", "RPBE residual resistivity in our DFT code, in which at least one calculation stopped for want of memory: 904 s on 16 vCPUs (AMD EPYC 9755).", "RPBE residual resistivity in our DFT code (216 atoms): 37 s on one H100.", "LAK stresses of the perfect crystal, for its volume, in our DFT code (2 atoms): 19 s on 8 vCPUs (AMD EPYC).", "LAK residual resistivity in our DFT code, in which at least one calculation stopped for want of memory: 280 s on 16 vCPUs (AMD EPYC).", "LAK residual resistivity in our DFT code (216 atoms): 52 s on one H100.", "r²SCAN residual resistivity in our DFT code, 2 runs (72 atoms): 178 to 222 s each on 16 vCPUs (Intel Xeon 6975P-C, Intel Xeon Platinum 8488C).", "r²SCAN single point on the perfect supercell in our DFT code, 2 runs (72 to 216 atoms): 18 to 61 s each on 16 vCPUs (AMD EPYC).", "PBEsol single point on the perfect supercell in our DFT code (216 atoms): 57 s on 16 vCPUs (AMD EPYC).", "RPBE single point on the perfect supercell in our DFT code (216 atoms): 56 s on 16 vCPUs (AMD EPYC).", "r²SCAN stresses of the perfect crystal, for its volume, in our DFT code (2 atoms): 17 s on 8 vCPUs (AMD EPYC)."]}